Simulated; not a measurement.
{"formula": "PbMgNiF6", "space_group": "P-31c", "property": "band gap", "method": {"name": "HSE06, without phonons or spin–orbit coupling, but for the values that name the coupling", "program": "dft", "known_error": "In our tests on 44 magnetic insulators of 3d metals, HSE06 missed the measured gap, mostly an edge of absorption, by 0.7 eV on average, and was usually too wide."}, "notes": ["HSE06's band edges were sought on its k-mesh, at points where the ground state's bands lie at or near their edges, and where its own levels pointed to a narrower gap. So a place that symmetry doesn't fix is usually taken from those bands, and is only rough.", "Excitations within a partly filled d shell can absorb light far below this gap.", "That is with the moments along c, and is only an estimate, since a magnet's band edges may be other states in the two methods.", "Coordinates of k are in the reciprocal axes of the conventional cell.", "The remaining notes are on the crystal's structure and ground state.", "r²SCAN+U can choose the wrong magnetic order, or give one to a crystal that really has none."], "caution": "The crystal's structure or ground state is in some doubt; see the notes after the results.", "values": {"band_gap_eV": 5.99, "gap_type": "indirect, but nearly direct", "valence_top_at": "near k = (0.33, 0.33, 0.15)", "conduction_bottom_at": "near k = (0.35, 0.31, 0.45)", "least_direct_gap_eV": 6.01, "least_direct_gap_at": "near k = (0.33, 0.33, 0.24)", "band_gap_with_spin_orbit_eV": 5.64, "sizes_of_the_largest_moments_within_atomic_spheres_μB": {"Ni": 1.76}}, "structure": {"cell": {"a": 5.27, "c": 10.515}, "sites": [["Pb", "2b", 0, 0, 0], ["Mg", "2c", "1/3", "2/3", 0.25], ["Ni", "2d", "2/3", "1/3", 0.25], ["F", "12i", 0.0031, 0.3702, 0.1458]], "relaxed_in": "r²SCAN+U (U = 2.4 eV on Ni)", "starting_structure": "a calculated one from the Alexandria database"}, "ground_state": {"method": "r²SCAN+U", "program": "dft", "energy_above_hull_meV_per_atom": 22, "band_gap_eV": 4.89, "band_gap_with_spin_orbit_eV": 4.54, "magnetic_order": "antiferromagnetic", "kind_of_order_is_decided_in_this_method": false}, "notes_on_the_results": {"notes": ["At their nearest, the two edges' k-points lie 0.18 Å⁻¹ apart.", "The gap with spin–orbit coupling is HSE06's, less the 0.35 eV that the coupling takes from the gap in r²SCAN+U on this structure.", "The remaining notes are on the crystal's structure and ground state.", "The magnetic order is undecided, since the lowest states are too close to rank with confidence.", "The gap depends on the order: in r²SCAN+U and on the same k-points, another state, with a net moment of 2.0 μB per formula unit, has a gap that is 0.18 eV narrower."]}, "run_times": {"this_property": ["HSE06 single point with band energies (18 atoms, 32 k-points, bands at 3 k-points, spin-polarised): 98 s on 16 vCPUs (Intel Xeon)."]}}